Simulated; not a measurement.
{"formula": "C12H14O4S3", "space_group": "P-1", "property": "effective masses", "method": {"name": "r²SCAN+rVV10 without spin–orbit coupling or phonons, as the bare bands' conductivity masses, averaged over each edge's carriers at 300 K", "program": "The DFT code and BoltzTraP2 26.3.1"}, "notes": ["A carrier's mass is the harmonic mean over directions.", "The distance to the next band is the least at one k-point, among the states within 0.1 eV of the edge.", "Values are capped at 50 mₑ. A heavier mass is only rough, and the interpolation's noise can make it far too light.", "Coordinates of k are in the reciprocal axes of the conventional cell.", "The remaining notes are on the crystal's structure and ground state.", "In a crystal of molecules, the gap in r²SCAN+rVV10 was typically 35 to 45% narrower than by G₀W₀ in our tests."], "values": {"electron_mass_mₑ": 5.6, "electron_masses_by_direction_mₑ": {"at 4° from [11−1]": 2.9, "at 31° from [101]": 6.0, "at 21° from [1−1−1]": 35}, "electron_density_of_states_mass_mₑ": 6.0, "effective_density_of_conduction_states_at_300_K_per_cm3": 3.7e+20, "conduction_bottom_at": "zone-boundary point k = (0.5, 0, −0.5)", "distance_to_the_next_conduction_band_eV": 0.23, "hole_mass_mₑ": 9.5, "hole_masses_by_direction_mₑ": {"along a": 3.7, "at 7° from the normal to the ac plane": 22, "normal to the ab plane": "over 50"}, "hole_density_of_states_mass_mₑ": 9.4, "effective_density_of_valence_states_at_300_K_per_cm3": 7.3e+20, "valence_top_at": "zone-boundary point k = (0, 0, 0.5)", "distance_to_the_next_valence_band_eV": 0.2}, "structure": {"cell": {"a": 7.171, "b": 8.544, "c": 11.456, "alpha": 83.34, "beta": 90.24, "gamma": 68.6}, "sites": [["C", "2i", 0.0379, 0.0314, 0.1547], ["C", "2i", 0.1648, 0.0228, 0.2631], ["C", "2i", 0.177, 0.293, 0.7253], ["C", "2i", 0.2112, 0.5493, 0.598], ["C", "2i", 0.2021, 0.1285, 0.7126], ["C", "2i", 0.2157, 0.3829, 0.6202], ["C", "2i", 0.2505, 0.6078, 0.4871], ["C", "2i", 0.266, 0.2794, 0.5281], ["C", "2i", 0.2944, 0.5052, 0.3963], ["C", "2i", 0.3047, 0.3395, 0.416], ["C", "2i", 0.3149, 0.3312, 0.9482], ["C", "2i", 0.4786, 0.3783, 0.8883], ["H", "2i", 0.0112, 0.1476, 0.0944], ["H", "2i", 0.0922, 0.1291, 0.3122], ["H", "2i", 0.1016, 0.9226, 0.1068], ["H", "2i", 0.1962, 0.9042, 0.3207], ["H", "2i", 0.1803, 0.6294, 0.6673], ["H", "2i", 0.2504, 0.7354, 0.4718], ["H", "2i", 0.2594, 0.4002, 0.0234], ["H", "2i", 0.3076, 0.0291, 0.2349], ["H", "2i", 0.3236, 0.5542, 0.3097], ["H", "2i", 0.3421, 0.2599, 0.3462], ["H", "2i", 0.3611, 0.1957, 0.9763], ["H", "2i", 0.426, 0.5123, 0.8532], ["H", "2i", 0.3967, 0.6492, 0.0482], ["H", "2i", 0.536, 0.3023, 0.8168], ["O", "2i", 0.0147, 0.5693, 0.8234], ["O", "2i", 0.0375, 0.6892, 0.0896], ["O", "2i", 0.3041, 0.8079, 0.7546], ["O", "2i", 0.3079, 0.9639, 0.9241], ["S", "2i", 0.0951, 0.3878, 0.8559], ["S", "2i", 0.2105, 0.9535, 0.8163], ["S", "2i", 0.2698, 0.0781, 0.5732]], "relaxed_in": "r²SCAN+rVV10", "starting_structure": "a measured one from the Crystallography Open Database"}, "ground_state": {"method": "r²SCAN+rVV10", "program": "dft", "energy_above_hull_meV_per_atom": 204, "magnetic_order": "none"}, "notes_on_the_results": {"notes": ["Holes, whose edge lies at the zone-boundary point k = (0, 0, 0.5): 3.70 mₑ along a, 21.9 at 7° from the normal to the ac plane and 750 normal to the ab plane, with a harmonic mean of 9.46. Their density-of-states mass, with all bands and valleys, is 9.44 mₑ. At the edge's own wavevector, the next band lies 0.30 eV lower. Among the states within 0.1 eV of the edge, that vertical distance falls to about 0.20 eV.", "The remaining notes are on the crystal's structure and ground state.", "Its volume ends 7% smaller than in the measured structure from which it began. The calculation leaves out thermal and zero-point expansion."], "on_the_method": {"known_error": "We have no test on crystals of molecules or on bands as narrow as its electrons' and holes', whose masses depend strongly on the functional, and whose real carriers often hop as small polarons."}}, "run_times": {"this_property": ["r²SCAN+rVV10 single point with band energies, 5 runs (66 atoms, 18 k-points): from 5 s (bands at 1 k-point) to 95 s (bands at 320 k-points) on 16 vCPUs, summing to 4.7 min.", "BoltzTraP2, band interpolation and Boltzmann transport (66 atoms, 4 bands, 307 irreducible k-points): 3 s on 4 vCPUs (AMD EPYC).", "Together these used 75 vCPU-minutes."]}}